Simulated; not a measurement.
{"formula": "BiMnSe2", "space_group": "R-3m", "property": "electric field gradients and quadrupole couplings", "method": {"name": "r²SCAN+rVV10", "program": "dft", "known_error": "In our tests on 74 crystals, none a known magnet or with a U, 83 quadrupole couplings lay typically 10% from the measured ones, but small ones can be far off, and in four salts with nearly degenerate d orbitals Fe's Mössbauer splittings were mostly 1.6 to 3 times too large."}, "notes": ["The gradients are for atoms at rest. Vzz is the tensor's principal value of largest size. A coupling is the size of eQVzz/h, for the isotope's tabulated quadrupole moment Q (Stone, IAEA, INDC(NDS)-0833, 2021, and for Bi arXiv:2503.19488). The gradients are calculated with harder PAW data than usual, which can change the gradients at elements other than Bi by about a tenth.", "Spin–orbit coupling is left out, which can move the gradients at and beside Bi. In our tests it moved some heavy elements' by next to nothing, and Bi's in Bi₂Se₃ by over half.", "The gradients are those of the magnetic state, whose order, uneven filling of the orbitals or slight distortion can give a site a gradient or an asymmetry that the structure's symmetry forbids. Where it makes a site's atoms differ, the largest is given. An NQR line leaves out the hyperfine field of that order, which would split it.", "The remaining notes are on the crystal's structure and ground state.", "Without a U, r²SCAN+rVV10 can turn an insulating sulfide or selenide with moments into a metal, as r²SCAN did GaV₄S₈ in our tests, though most such metals had no gap in HSE06 either.", "r²SCAN+rVV10 can give a metal moments that are too large, or that the real one lacks, and can choose the wrong order."], "caution": "Some of these results are doubtful; see the notes after them.", "values": {"sites": {"Bi": {"Vzz_1e21_V_per_m2": 54.2, "asymmetry": 0.0, "Vzz_axis": "along c (towards a neighbouring Se)", "isotope": "209Bi", "quadrupole_coupling_size_MHz": 553, "highest_NQR_line_MHz": 92.1}, "Mn": {"Vzz_1e21_V_per_m2": -0.43, "asymmetry": 0.0, "isotope": "55Mn", "quadrupole_coupling_size_MHz": 3.45, "highest_NQR_line_MHz": 1.04}, "Se": {"Vzz_1e21_V_per_m2": 8.69, "asymmetry": 0.0}}}, "structure": {"cell": {"a": 3.64, "c": 25.953}, "sites": [["Bi", "3a", 0, 0, 0], ["Mn", "3b", 0, 0, 0.5], ["Se", "6c", 0, 0, 0.1116]], "relaxed_in": "r²SCAN+rVV10", "starting_structure": "a calculated one from the Alexandria database"}, "ground_state": {"method": "r²SCAN+rVV10", "program": "dft", "energy_above_hull_meV_per_atom": 123, "magnetic_order": "ferromagnetic"}, "notes_on_the_results": {"notes": ["By Löwdin's projections, Bi's p orbital along the axis of Vzz holds 0.73 electrons, and the two across it 1.04 each on average. These counts move charge from anions to cations, so they compare only between sites with like neighbours, and to about 0.03 electron. In our tests such counts followed large changes of a gradient, but not always those of about 10%.", "At Mn and Se, a coarser mesh of k-points may change the gradient by up to a quarter, or by 0.04 × 10²¹ V/m² where it is small.", "The remaining notes are on the crystal's structure and ground state.", "The Mn ions lie on a symmetry axis and, by a rough count from the net moment, may have their d level partly filled, and no run started from a Jahn–Teller distortion that alternates from ion to ion. So r²SCAN+rVV10 could have missed a gap that needs such a distortion, or an order of the orbitals or charges."]}, "run_times": {"this_property": ["r²SCAN+rVV10 single point with electric field gradients, 2 runs (4 atoms, spin-polarised, 800 eV cutoff): 90 s (5,324 k-points) and 3.4 min (12,250 k-points) on 16 vCPUs (AMD EPYC).", "r²SCAN+rVV10 single point (4 atoms, 3,136 k-points, spin-polarised): 36 s on 16 vCPUs (AMD EPYC).", "Together these used 88 vCPU-minutes."]}}